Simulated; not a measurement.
{"formula": "Ta3Ir5", "space_group": "Cmmm", "property": "orbital make-up of the electronic states", "method": {"name": "r²SCAN, with Löwdin's projections of the states", "program": "our DFT code", "known_error": "In our tests on 61 crystals, our DFT code and VASP agreed within 0.05 eV on a centre and 1 point on a share nine times in ten, but another choice of orbitals often changes a share by 10 to 60% of itself, and typically moves a centre by 0.1 eV, or by 0.3 for an early metal's d and 0.7 for a metal's p."}, "notes": ["Our DFT code projects the states on free atoms' orbitals, made orthogonal by Löwdin's method, and our own script averages over energy, so counts and shares are approximate.", "A shell's centre is the mean energy of the middle 80% of its filled states, over all its element's atoms, and its marks are the means around their 10% and 90% points. Its count includes its share of the bonds, so a formally empty shell has one too.", "Energies are from the Fermi level, and states are counted down to −12 eV, or −17 for Ta 5d. A shell may have gaps between its marks, so its centre is a mean and needn't be a level. Weight in a distant band can pull a mark far out, and the centre too.", "Densities of states are of both spins, and are converged to about 5%, except beside narrow peaks and in dips. Those at the Fermi level are averaged over about 0.1 eV, so beside a steep edge they take in its tail.", "The rest of the states lies in shells that aren't named, such as most elements' outer s, or in no orbital, as between the atoms. Most metals' empty p shells aren't projected on, so their neighbours' counts and shares take in part of that weight.", "These states are calculated without spin–orbit coupling, which would split Ir 5d and Ta 5d."], "caution": "The crystal's structure or ground state is in some doubt; see the notes after the results.", "values": {"filled_shells": {"Ta 5d": {"electrons_per_atom": 3.9, "centre_eV": -3.5, "lower_mark_eV": -6.4, "upper_mark_eV": -0.6}, "Ir 5d": {"electrons_per_atom": 7.9, "centre_eV": -3.68, "lower_mark_eV": -6.1, "upper_mark_eV": -1.3}}, "states_at_the_fermi_level_per_eV_per_atom": 0.56, "mean_states_per_eV_per_atom_in_ranges_from_the_fermi_level": {"−1.5 to 0 eV": 0.66, "−0.3 to 0 eV": 0.63, "0 to 0.3 eV": 0.63, "0 to 1.5 eV": 0.63}, "shares_at_the_fermi_level_percent": {"Ta 5d": 45, "Ir 5d": 45, "the rest": 10}, "states_at_the_fermi_level_per_eV_per_atom_of_its_element": {"Ta 5d": 0.67, "Ir 5d": 0.4}}, "structure": {"cell": {"a": 7.739, "b": 8.053, "c": 3.961}, "sites": [["Ta", "2a", 0, 0, 0], ["Ta", "4j", 0, 0.2711, 0.5], ["Ir", "2b", 0.5, 0, 0], ["Ir", "4e", 0.25, 0.25, 0], ["Ir", "4h", 0.2424, 0, 0.5]], "relaxed_in": "r²SCAN", "starting_structure": "a calculated one from the Alexandria database"}, "ground_state": {"method": "r²SCAN", "program": "our DFT code", "energy_above_hull_meV_per_atom": 49, "magnetic_order": "antiferromagnetic"}, "notes_on_the_results": {"notes": ["Within 1.5 eV of the Fermi level the density of states, per eV and atom and averaged over about 0.1 eV, is highest (1.02) at the lower end of that range. Within 1.5 eV of the Fermi level it is lowest (0.47) at −0.40 eV.", "The remaining notes are on the crystal's structure and ground state.", "Only some starts reach its moments, and DFT often gives such a metal moments that the real one lacks, so this one's may not be real."]}, "run_times": {"this_property": ["Our DFT code, r²SCAN single point with density of states (16 atoms, 252 k-points, 1,200-point k-mesh for the density of states, spin-polarised): 1.7 min on 16 vCPUs (AMD EPYC)."]}}